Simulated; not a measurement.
{"formula": "Li3AtCl2", "space_group": "Imm2", "property": "electric field gradients and quadrupole couplings", "method": {"name": "r²SCAN", "program": "dft", "known_error": "In our tests on 74 crystals, 83 quadrupole couplings of various elements lay typically 10% from the measured ones, and within 25% four times in five, though small ones can be far off."}, "notes": ["The gradients are for atoms at rest. Vzz is the tensor's principal value of largest size. A coupling is the size of eQVzz/h, for the isotope's tabulated quadrupole moment Q (Stone, IAEA, INDC(NDS)-0833, 2021). A site's number counts its element's sites in the structure's order.", "Spin–orbit coupling is left out, which can move the gradients at and beside At. In our tests it moved some heavy elements' by next to nothing, and Bi's in Bi₂Se₃ by over half.", "We haven't compared a gradient at At with measurement, so the known error doesn't cover it.", "The remaining notes are on the crystal's structure and ground state.", "Nearly all the compounds of At from which the hull is built are copies of like elements' compounds, so a missing competing phase is likelier than usual.", "Spin–orbit coupling, left out unless a result names it, is strong in At. In our r²SCAN tests it raised four astatides' formation energies by 0.2 eV per At atom, lowered KAtF₄'s by as much, and narrowed the astatides' gaps by up to 0.9 eV.", "The gap in r²SCAN is typically 20 to 30% too narrow, by our tests.", "With spin–orbit coupling a gap in r²SCAN is usually too narrow, so it needn't be nearer the real one than the gap without."], "caution": "Some of these results are doubtful; see the notes after them.", "structure": {"cell": {"a": 4.221, "b": 12.636, "c": 5.607}, "sites": [["Li", "2a", 0, 0, 0], ["Li", "4d", 0, 0.3096, 0.1235], ["At", "2b", 0, 0.5, 0.8384], ["Cl", "4d", 0, 0.1743, 0.8309]], "relaxed_in": "r²SCAN", "starting_structure": "a guess, made by putting other elements into another crystal's structure, with its cell estimated from like compounds, by learned potentials and a fit to DFT's volumes"}, "values": {"sites": {"Li1": {"Vzz_1e21_V_per_m2": -0.088, "asymmetry": 0.4, "isotope": "7Li", "quadrupole_coupling_size_MHz": 0.086, "highest_NQR_line_MHz": 0.044}, "Li2": {"Vzz_1e21_V_per_m2": 0.072, "asymmetry": 0.28, "isotope": "7Li", "quadrupole_coupling_size_MHz": 0.07, "highest_NQR_line_MHz": 0.035}, "At": {"Vzz_1e21_V_per_m2": -17.5, "asymmetry": 0.99}, "Cl": {"Vzz_1e21_V_per_m2": -1.46, "asymmetry": 0.86, "Vzz_axis": "at 52° to its shortest bond (to Li)", "isotope": "35Cl", "quadrupole_coupling_size_MHz": 2.88, "highest_NQR_line_MHz": 1.61}}}, "ground_state": {"method": "r²SCAN", "program": "dft", "energy_above_hull_meV_per_atom": 30, "magnetic_order": "none"}, "notes_on_the_results": {"notes": ["By Löwdin's projections, Cl's p orbital along the axis of Vzz holds 1.94 electrons, and the two across it 1.92 each on average. These counts move charge from anions to cations, so they compare only between sites with like neighbours, and to about 0.03 electron. In our tests an imbalance of under 0.2 electron followed the gradient poorly.", "Where the asymmetry is near 1, Vzz's sign and axis say little."]}, "run_times": {"this_property": ["r²SCAN single point with electric field gradients (6 atoms, 243 k-points): 12 s on 4 vCPUs (Intel Xeon).", "r²SCAN single point (6 atoms, 243 k-points): 16 s on 4 vCPUs (Intel Xeon).", "Together these used 1.9 vCPU-minutes."]}}